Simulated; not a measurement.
{"material": "amorphous SiO₂/largely crystalline HfO₂ with an oxide layer of 75% Li and 25% Sc", "family": "dipole layers between amorphous silica and largely crystalline hafnia", "design": {"dopant": "Li", "codopant": "Sc", "share": 25}, "added_cations_1e14_per_cm2": {"Li": 5.44, "Sc": 1.81}, "method": "Learned potentials made this structure. NEP89 quenched the two films, and PET-MAD relaxed them, and then, with every mass set to 25 u, melted the middle of the stack at 5000 K, held it at 3200 K for 4.5 ps, cooled it to 1400 K in 9 ps and then to 100 K, and relaxed it. r²SCAN at 500 eV (PAW, Γ point, dipole correction) then relaxed it for up to 12 steps, towards 0.12 eV/Å. Atoms tagged 0 stayed where the potentials put them, and those tagged 2 moved as one body. The undoped stacks' and crystalline oxides' values were calculated beforehand in the DFT code, with the same PAW files. A threshold shift is the vacuum step of a blank, which is the same stack with a layer of HfO₂, less this stack's.", "check_against_measurements": "This method missed its check: for six elements, differences between mean shifts were 0.32 V off, where 0.25 was allowed and predicting no change gives 0.44. That supports a large change's direction, and not its size. The other quantities are unchecked. No measured shift was compared for Li. Measured with Sc alone, in other stacks: −0.05 V for a whole film of its oxide, with fixed charge taken out (Adachi et al., ECS Transactions 11(4), 157, 2007).", "limits": "There is no silicon channel, gate metal or fixed charge, and the layer was put at the interface by hand. The potentials have no explicit long-range electrostatics. PET-MAD's energies favour large dipoles more than r²SCAN's do, so it probably exaggerates differences between layers. The slab's free faces can set its gap. The melt's height is fixed by an assumed volume for each oxide, which the added thickness mostly repeats.", "note": "This is one small glass. Its step scatters from glass to glass by 0.6 to 1.2 V, depending on the layer, so only the mean of many is a prediction. A state's shares are as the DFT code divides it among the atoms, and another division would give other shares.", "zero_of_the_shifts": "The blank only adds HfO₂ to HfO₂, which should shift nothing, yet its vacuum step lies 0.26 ± 0.05 V from that of the stack with no layer, for an unknown cause. So the zero of these shifts is unsure by about that much, and those from the blank were mostly more negative than the measured ones.", "threshold_shift_of_all_cells_V": {"mean": -0.676, "standard_error": 0.066, "cells": 127, "mean_from_the_stack_with_no_layer": -0.414}, "r2SCAN": {"vacuum_step_hafnia_less_silica_eV": 0.479, "slab_gap_eV": 3.759, "highest_filled_state_shares": {"O": 0.95, "Si": 0.0, "Hf": 0.04, "Li": 0.0, "Sc": 0.0}, "lowest_empty_state_shares": {"O": 0.71, "Si": 0.24, "Hf": 0.0, "Li": 0.03, "Sc": 0.01}, "threshold_shift_V": -1.769, "largest_force_left_eV_per_angstrom": 0.095, "dopants": {"Li": {"effective_coordination_number": 3.11, "oxygen_bond_angstrom": 1.927, "share_of_its_oxygens_on_Si": 0.47, "share_of_its_oxygens_on_Hf": 0.53}, "Sc": {"effective_coordination_number": 3.7, "oxygen_bond_angstrom": 1.997, "share_of_its_oxygens_on_Si": 0.38, "share_of_its_oxygens_on_Hf": 0.62}}, "Si_O_Si_bridges": 45, "oxygens_on_one_Si": 6, "O_O_bonds": 0}, "structure_from_the_learned_potentials": {"cell_angstrom": [10.5, 10.5, 28.0], "elements": "O Si O Si O O O Si Si Si Si O O O O O O O Si O O O O O O O O Si Si O O O Si Si Si Si O O O O O Si O Si Si O O Si O O O Si Si Si O O Si O O O O O O O O O O Si Si O O Si O O O Hf Hf O O O O Hf Hf O O Hf O O O Hf Hf O Hf O O O O O O Hf Hf Hf O Hf Hf O O O O O O O O O Hf Hf Hf O O O O Hf Hf O O O Hf O O Hf O Hf Hf O Hf O O O O Hf O O O O Li Li O Li O O Li Sc Li Sc Li O O O", "tags": "00011100100010000111001100100010110000110000111000011111110011111011111012211122112222122111112111222211121111111112222122222211112121212212222211111111111111", "positions_angstrom": [[5.39, 8.342, 5.916], [2.246, 3.444, 5.999], [2.34, 6.485, 7.984], [2.599, 8.938, 11.425], [8.971, 5.441, 10.578], [7.198, 0.341, 15.113], [1.194, 2.421, 5.282], [0.856, 8.887, 6.498], [7.661, 4.576, 10.164], [4.861, 2.137, 6.614], [2.404, 6.354, 6.354], [0.125, 1.775, 7.607], [9.511, 9.335, 10.641], [1.341, 10.381, 6.06], [5.27, 7.155, 8.231], [6.27, 3.005, 6.626], [5.158, 4.375, 8.474], [3.032, 4.02, 9.936], [1.78, 1.264, 11.27], [6.699, 4.482, 13.184], [3.773, 2.955, 5.707], [7.704, 4.504, 8.51], [9.633, 9.294, 13.442], [4.214, 4.729, 12.302], [3.962, 6.274, 5.986], [1.108, 8.76, 8.095], [2.627, 8.028, 10.094], [6.443, 4.4, 7.479], [5.823, 9.786, 6.529], [7.312, 9.922, 5.94], [7.289, 0.293, 10.328], [1.628, 7.661, 5.759], [5.734, 5.386, 12.236], [7.621, 3.13, 12.776], [0.986, 2.712, 8.587], [5.941, 8.342, 9.087], [6.418, 5.698, 6.487], [5.719, 9.681, 8.158], [2.816, 0.02, 11.149], [1.145, 8.724, 12.066], [4.353, 1.982, 8.165], [0.433, 1.247, 6.103], [5.031, 0.62, 6.056], [8.786, 10.09, 6.493], [10.315, 9.692, 12.059], [5.324, 8.419, 10.58], [3.724, 8.576, 12.574], [1.553, 7.498, 8.997], [9.752, 8.802, 6.23], [9.444, 0.815, 5.641], [1.853, 4.984, 5.664], [3.55, 3.532, 11.427], [0.085, 5.096, 10.356], [5.338, 8.418, 12.199], [0.399, 0.734, 11.937], [2.521, 2.483, 12.104], [6.19, 0.413, 13.887], [4.813, 2.702, 10.672], [0.121, 3.906, 9.234], [8.699, 10.322, 8.108], [7.583, 8.282, 9.319], [5.727, 6.922, 12.758], [6.359, 5.402, 10.725], [0.398, 6.612, 9.711], [1.547, 1.76, 9.756], [2.088, 3.343, 7.598], [0.817, 4.778, 11.716], [8.258, 9.842, 9.609], [4.284, 3.239, 9.177], [7.681, 3.216, 11.079], [6.686, 1.779, 12.986], [5.295, 6.881, 6.629], [8.822, 4.268, 18.295], [7.702, 0.577, 22.714], [7.374, 9.327, 20.901], [4.75, 5.823, 18.466], [6.935, 0.593, 17.106], [8.745, 7.338, 18.578], [10.143, 0.582, 22.663], [4.845, 9.334, 20.704], [0.824, 7.609, 19.059], [10.174, 8.005, 14.924], [1.012, 4.077, 21.189], [2.451, 4.076, 22.716], [4.892, 7.582, 22.663], [8.848, 5.827, 22.289], [5.92, 4.059, 19.092], [7.702, 4.077, 22.718], [2.125, 2.327, 20.902], [9.893, 2.546, 18.574], [7.152, 7.754, 17.335], [8.199, 9.633, 17.776], [9.991, 5.778, 18.642], [5.935, 0.561, 19.02], [2.452, 0.576, 22.716], [1.876, 7.806, 15.071], [6.209, 9.57, 12.885], [3.369, 0.669, 18.705], [7.374, 2.328, 20.902], [3.596, 5.826, 22.291], [3.597, 9.326, 22.289], [6.262, 4.079, 21.191], [6.001, 7.654, 19.106], [1.995, 4.174, 17.022], [9.903, 9.148, 18.58], [2.124, 9.327, 20.901], [1.819, 0.379, 15.228], [3.511, 7.565, 18.697], [5.744, 2.26, 16.927], [0.825, 4.13, 19.057], [8.373, 7.586, 15.698], [3.152, 2.389, 16.829], [4.646, 0.502, 14.378], [3.465, 4.172, 18.549], [4.567, 2.433, 18.55], [1.011, 0.577, 21.19], [8.848, 2.328, 22.291], [10.143, 4.082, 22.66], [10.097, 2.334, 20.705], [0.471, 0.504, 18.82], [7.703, 7.577, 22.715], [1.012, 7.577, 21.188], [8.847, 9.327, 22.29], [2.452, 7.576, 22.714], [10.096, 9.336, 20.704], [10.096, 5.836, 20.704], [4.502, 9.384, 18.601], [3.028, 9.391, 16.958], [8.35, 1.789, 17.719], [2.031, 7.526, 17.26], [2.124, 5.826, 20.901], [1.912, 0.826, 17.177], [6.262, 7.577, 21.19], [5.738, 9.26, 16.996], [6.261, 0.577, 21.189], [6.14, 6.048, 17.038], [7.375, 5.826, 20.903], [10.143, 7.582, 22.66], [0.278, 8.816, 16.811], [3.597, 2.326, 22.291], [4.847, 2.333, 20.707], [4.892, 4.081, 22.662], [4.893, 0.579, 22.662], [4.846, 5.836, 20.706], [7.161, 3.643, 17.723], [4.433, 2.04, 15.528], [0.644, 2.493, 17.036], [8.083, 6.052, 14.648], [3.248, 5.918, 16.758], [0.665, 5.898, 17.034], [9.091, 7.374, 10.171], [0.236, 4.477, 13.67], [2.664, 6.004, 14.906], [3.086, 9.567, 14.906], [6.378, 1.599, 10.97], [9.962, 6.225, 14.07], [9.025, 3.322, 13.466], [1.715, 4.346, 14.977]]}, "structure_after_r2SCAN": {"cell_angstrom": [10.5, 10.5, 28.0], "elements": "O Si O Si O O O Si Si Si Si O O O O O O O Si O O O O O O O O Si Si O O O Si Si Si Si O O O O O Si O Si Si O O Si O O O Si Si Si O O Si O O O O O O O O O O Si Si O O Si O O O Hf Hf O O O O Hf Hf O O Hf O O O Hf Hf O Hf O O O O O O Hf Hf Hf O Hf Hf O O O O O O O O O Hf Hf Hf O O O O Hf Hf O O O Hf O O Hf O Hf Hf O Hf O O O O Hf O O O O Li Li O Li O O Li Sc Li Sc Li O O O", "tags": "00011100100010000111001100100010110000110000111000011111110011111011111012211122112222122111112111222211121111111112222122222211112121212212222211111111111111", "positions_angstrom": [[5.39, 8.342, 5.916], [2.246, 3.444, 5.999], [2.34, 6.485, 7.984], [2.552, 8.94, 11.405], [8.953, 5.441, 10.567], [7.042, 0.435, 14.9], [1.194, 2.421, 5.282], [0.856, 8.887, 6.498], [7.632, 4.595, 10.152], [4.861, 2.137, 6.614], [2.404, 6.354, 6.354], [0.125, 1.775, 7.607], [9.536, 9.33, 10.534], [1.341, 10.381, 6.06], [5.27, 7.155, 8.231], [6.27, 3.005, 6.626], [5.158, 4.375, 8.474], [3.006, 4.053, 9.902], [1.773, 1.267, 11.244], [6.666, 4.476, 13.116], [3.773, 2.955, 5.707], [7.704, 4.504, 8.51], [9.457, 9.323, 13.265], [4.173, 4.747, 12.262], [3.962, 6.274, 5.986], [1.108, 8.76, 8.095], [2.617, 8.013, 10.09], [6.443, 4.4, 7.479], [5.823, 9.786, 6.529], [7.312, 9.922, 5.94], [7.285, 0.274, 10.316], [1.628, 7.661, 5.759], [5.691, 5.39, 12.198], [7.52, 3.085, 12.679], [0.986, 2.712, 8.587], [5.941, 8.342, 9.087], [6.418, 5.698, 6.487], [5.719, 9.681, 8.158], [2.802, 0.014, 11.123], [1.085, 8.763, 12.011], [4.353, 1.982, 8.165], [0.433, 1.247, 6.103], [5.031, 0.62, 6.056], [8.786, 10.09, 6.493], [10.262, 9.736, 11.974], [5.28, 8.4, 10.548], [3.657, 8.53, 12.54], [1.553, 7.498, 8.997], [9.752, 8.802, 6.23], [9.444, 0.815, 5.641], [1.853, 4.984, 5.664], [3.495, 3.555, 11.402], [0.065, 5.117, 10.322], [5.27, 8.397, 12.165], [0.36, 0.762, 11.841], [2.488, 2.49, 12.079], [6.004, 0.461, 13.715], [4.754, 2.706, 10.654], [0.121, 3.906, 9.234], [8.699, 10.322, 8.108], [7.574, 8.27, 9.306], [5.687, 6.919, 12.726], [6.334, 5.434, 10.692], [0.364, 6.625, 9.664], [1.592, 1.758, 9.719], [2.088, 3.343, 7.598], [0.823, 4.801, 11.658], [8.251, 9.829, 9.592], [4.257, 3.253, 9.167], [7.614, 3.206, 10.988], [6.504, 1.803, 12.802], [5.295, 6.881, 6.629], [8.473, 4.441, 17.793], [7.289, 0.75, 22.351], [6.961, 9.5, 20.538], [4.383, 5.98, 18.128], [6.555, 0.754, 16.828], [8.347, 7.505, 18.237], [9.73, 0.755, 22.3], [4.433, 9.506, 20.342], [0.418, 7.765, 18.708], [9.894, 7.976, 14.717], [0.599, 4.25, 20.826], [2.038, 4.249, 22.353], [4.48, 7.754, 22.3], [8.435, 6.0, 21.926], [5.544, 4.224, 18.713], [7.289, 4.25, 22.355], [1.712, 2.5, 20.539], [9.522, 2.715, 18.206], [6.76, 7.915, 16.985], [7.793, 9.774, 17.46], [9.584, 5.953, 18.267], [5.516, 0.716, 18.671], [2.039, 0.749, 22.353], [1.604, 7.915, 14.807], [6.117, 9.582, 12.787], [2.964, 0.833, 18.366], [6.961, 2.501, 20.539], [3.184, 5.999, 21.928], [3.185, 9.498, 21.926], [5.849, 4.251, 20.828], [5.61, 7.823, 18.732], [1.644, 4.32, 16.773], [9.506, 9.319, 18.235], [1.711, 9.5, 20.538], [1.63, 0.536, 14.866], [3.124, 7.726, 18.417], [5.359, 2.402, 16.557], [0.431, 4.318, 18.68], [8.061, 7.622, 15.413], [2.775, 2.555, 16.523], [4.448, 0.56, 14.123], [3.078, 4.318, 18.272], [4.187, 2.586, 18.199], [0.598, 0.75, 20.827], [8.435, 2.5, 21.928], [9.73, 4.255, 22.297], [9.684, 2.507, 20.342], [0.076, 0.676, 18.451], [7.29, 7.75, 22.352], [0.599, 7.75, 20.825], [8.434, 9.5, 21.927], [2.039, 7.748, 22.351], [9.683, 9.509, 20.341], [9.683, 6.009, 20.341], [4.112, 9.539, 18.265], [2.633, 9.535, 16.694], [7.926, 1.947, 17.503], [1.672, 7.676, 16.991], [1.711, 5.999, 20.538], [1.535, 0.977, 16.831], [5.849, 7.75, 20.827], [5.324, 9.413, 16.616], [5.848, 0.749, 20.826], [5.748, 6.215, 16.666], [6.962, 5.999, 20.54], [9.73, 7.755, 22.297], [-0.066, 9.0, 16.486], [3.184, 2.499, 21.928], [4.434, 2.506, 20.344], [4.479, 4.254, 22.299], [4.48, 0.752, 22.299], [4.433, 6.009, 20.343], [6.775, 3.793, 17.351], [4.035, 2.158, 15.186], [0.263, 2.648, 16.657], [7.847, 6.013, 14.503], [2.892, 6.068, 16.51], [0.264, 6.098, 16.635], [9.062, 7.385, 10.244], [0.036, 4.48, 13.533], [2.412, 6.15, 14.661], [2.852, 9.647, 14.686], [6.297, 1.575, 10.87], [9.661, 6.207, 13.804], [8.931, 3.191, 13.352], [1.543, 4.475, 14.724]]}, "run_times": ["melt and quench of 2 cells with the learned potential PET-MAD, 64 runs (158 atoms): 2,094 to 6,253 s each on 4 vCPUs (AMD EPYC, Intel Xeon).", "r²SCAN relaxation, 127 runs (158 atoms): 86 to 1,004 s each on 16 vCPUs (AMD EPYC, Intel Xeon).", "HSE06 single point, 4 runs (158 atoms): 359 to 595 s each on 16 vCPUs (AMD EPYC, Intel Xeon)."]}